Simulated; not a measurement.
{"material": "TiN(001) on Si₂N₂O(010) (sinoite structure)", "family": "metal films on covalent crystals", "design": {"metal": "TiN(001)", "substrate": "Si2N2O(010)"}, "interface": "TiN(001) on Si₂N₂O(010) (sinoite structure)", "metal_structure": "rock salt", "model": "A clean film on a clean face, at 0 K. It is strained to a common cell with at least six of its atoms to a layer, and never to a smaller one or a multiple of that, even where the two lattices match, so it usually meets the face at many different sites. The work of adhesion is the work to part them, or twice the metal's surface energy if that is less. The contact angle follows from it by the Young–Dupré equation.", "method": "r²SCAN+rVV10 with PAW at 450 eV, in the DFT code. The learned potential PET-MAD searched for the face's reconstruction and the film's placing, and DFT relaxed the lowest that it found, with the ceramic's lower half held and the film's outer layers rigid. There is no dipole correction. Each material's crystal and surface energy, and an insulator's band edges, were calculated once beforehand, and aren't among this design's timed runs.", "check_against_measurements": {"summary": "This method failed its check. The work of adhesion was compared with published wetting, mostly read at second hand. Nearly all is of liquid drops, whose works were divided by 0.78, the median ratio of the liquids' measured tensions to the calculated surface energies. On 27 pairs, changes were 0.65 J/m² off, where 0.45 was allowed and predicting none gives 0.61, and the values were 0.7 J/m² too high on average, perhaps because the measured faces were oxidised. Changes of metal on one crystal were 0.44 off, against 0.70, and changes of crystal 0.92, against 0.36. The angle was not scored, and the height and the barrier are unchecked. Only six of the listed crystals were compared, and no film of Sb, Bi or a compound.", "properties": {}}, "warnings": ["The film is perfectly ordered, and none of its elements is let gather at a face. Its contact angle is only formal."], "caution": "Some of these results are doubtful; see the notes after them.", "work_of_adhesion_J_per_m2": 1.78, "work_to_part_J_per_m2": 1.78, "work_to_part_before_sides_relax_J_per_m2": 4.0, "work_to_part_by_PET_MAD_J_per_m2": 1.19, "given_back_as_sides_relax_J_per_m2": {"film": 1.2, "ceramic": 1.02}, "contact_angle_degrees": 90, "metal_surface_energy_J_per_m2": 1.78, "ceramic_surface_energy_mean_of_both_faces_J_per_m2": 2.42, "first_layer_above_highest_ceramic_atom_angstrom": 2.07, "first_layer_to_nearest_ceramic_atom": {"N–N": {"least_angstrom": 2.58, "mean_angstrom": 2.88, "film_atoms": 10, "film_atoms_near_the_least": 6, "near_means_within_angstrom": 0.35}, "N–Si": {"least_angstrom": 1.77, "mean_angstrom": 2.93, "film_atoms": 10, "film_atoms_near_the_least": 2, "near_means_within_angstrom": 0.35}, "N–O": {"least_angstrom": 2.68, "mean_angstrom": 3.18, "film_atoms": 10, "film_atoms_near_the_least": 4, "near_means_within_angstrom": 0.35}, "Ti–N": {"least_angstrom": 1.95, "mean_angstrom": 2.84, "film_atoms": 10, "film_atoms_near_the_least": 4, "near_means_within_angstrom": 0.35}, "Ti–Si": {"least_angstrom": 2.53, "mean_angstrom": 2.96, "film_atoms": 10, "film_atoms_near_the_least": 5, "near_means_within_angstrom": 0.35}, "Ti–O": {"least_angstrom": 2.37, "mean_angstrom": 3.24, "film_atoms": 10, "film_atoms_near_the_least": 2, "near_means_within_angstrom": 0.35}}, "in_the_top_angstrom_of_a_cell_of_the_bare_face": "2 N, 2 O and 2 Si", "area_angstrom2": 85.9, "film_principal_strains": [0.0256, -0.0615], "angle_as_laid_between_film_shortest_in_plane_bond_and_face_shortest_repeat_degrees": 24.6, "k_mesh": [3, 3, 1], "electron_barrier_with_HSE06_edges_eV": 3.84, "ceramic_HSE06_gap_on_its_mesh_eV": 6.68, "barrier_range_over_the_middle_atoms_eV": 0.3, "barrier_definition": "The bulk's HSE06 conduction edge, lined up on the electrostatic potential at the slab's middle atoms, less the slab's r²SCAN+rVV10 Fermi level. The range is the span of those atoms' line-ups. That span is between single sites of a thin, relaxed slab, and isn't the mean's error. In 173 test designs the innermost atoms alone moved the mean by at most about 0.25 eV.", "bulk_HSE06_and_r2SCAN_edges_seconds_on_16_CPUs": 11, "crystals": ["Si₂N₂O is indexed in Cmc21, with a = 8.867 Å, b = 5.481 Å, c = 4.845 Å, as DFT relaxed it. It started from the Crystallography Open Database's entry 2000185, which PET-MAD relaxed first."], "structure_relaxed_by_PET_MAD": {"cell_angstrom": [[-8.867, 0.0, 0.0], [0.0, -9.69, 0.0], [0.0, 0.0, 26.645]], "elements": ["N", "N", "N", "N", "Si", "Si", "Si", "Si", "O", "O", "O", "O", "Si", "Si", "Si", "Si", "N", "N", "N", "N", "N", "N", "N", "N", "Si", "Si", "Si", "Si", "O", "O", "O", "O", "Si", "Si", "Si", "Si", "N", "N", "N", "N", "N", "N", "N", "N", "Si", "Si", "Si", "Si", "O", "O", "O", "O", "Si", "Si", "Si", "Si", "N", "N", "N", "N", "Ti", "Ti", "Ti", "Ti", "Ti", "Ti", "Ti", "Ti", "Ti", "Ti", "N", "N", "N", "N", "N", "N", "N", "N", "N", "N", "Ti", "Ti", "Ti", "Ti", "Ti", "Ti", "Ti", "Ti", "Ti", "Ti", "N", "N", "N", "N", "N", "N", "N", "N", "N", "N", "Ti", "Ti", "Ti", "Ti", "Ti", "Ti", "Ti", "Ti", "Ti", "Ti", "N", "N", "N", "N", "N", "N", "N", "N", "N", "N", "Ti", "Ti", "Ti", "Ti", "Ti", "Ti", "Ti", "Ti", "Ti", "Ti", "N", "N", "N", "N", "N", "N", "N", "N", "N", "N"], "positions_angstrom": [[-6.323, -0.723, 5.5], [-6.323, -5.568, 5.5], [-2.544, -0.723, 5.5], [-2.544, -5.568, 5.5], [-5.902, -2.215, 5.893], [-5.902, -7.06, 5.893], [-2.966, -2.215, 5.892], [-2.966, -7.06, 5.892], [-4.434, -2.824, 5.568], [-4.434, -7.669, 5.568], [-0.0, -0.122, 6.425], [-0.0, -4.967, 6.425], [-7.265, -4.863, 6.689], [-7.265, -0.018, 6.689], [-1.602, -4.863, 6.689], [-1.602, -0.018, 6.689], [-6.849, -3.183, 6.904], [-6.849, -8.028, 6.904], [-2.018, -3.183, 6.904], [-2.018, -8.028, 6.904], [-1.917, -0.745, 8.267], [-1.917, -5.59, 8.267], [-6.95, -0.745, 8.267], [-6.95, -5.59, 8.267], [-1.562, -2.421, 8.415], [-1.562, -7.266, 8.415], [-7.304, -2.42, 8.415], [-7.304, -7.265, 8.415], [0.0, -2.687, 8.77], [0.0, -7.532, 8.77], [-4.431, -0.254, 9.319], [-4.438, -5.084, 9.226], [-2.848, -4.814, 9.506], [-2.82, -9.726, 9.552], [-6.03, -4.847, 9.514], [-6.038, -9.714, 9.546], [-2.513, -3.139, 9.674], [-2.461, -8.049, 9.626], [-6.33, -3.16, 9.634], [-6.438, -8.049, 9.674], [-6.467, -0.806, 11.046], [-6.538, -5.604, 10.991], [-2.354, -0.767, 11.07], [-2.41, -5.582, 10.983], [-6.052, -2.47, 11.195], [-6.021, -7.24, 11.142], [-2.778, -2.45, 11.275], [-2.86, -7.223, 11.059], [-4.439, -2.636, 11.616], [-4.435, -7.211, 11.215], [0.085, 0.179, 12.486], [-0.077, -5.488, 12.327], [-7.343, -4.929, 12.362], [-7.115, -9.663, 12.394], [-1.634, -4.922, 12.348], [-1.657, -9.619, 12.446], [-7.175, -3.167, 12.312], [-6.407, -8.134, 12.519], [-1.814, -3.243, 12.458], [-2.266, -7.981, 12.426], [-11.895, -7.451, 14.143], [-9.311, -6.316, 14.762], [-6.669, -5.396, 14.831], [-12.914, -4.441, 14.785], [-11.179, -10.249, 14.843], [-8.571, -9.312, 14.774], [-5.837, -8.184, 14.433], [-10.276, -3.287, 14.552], [-7.517, -12.317, 14.168], [-13.806, -11.192, 14.813], [-11.102, -5.418, 13.988], [-8.498, -4.361, 14.761], [-5.793, -3.449, 14.782], [-12.075, -12.115, 14.77], [-10.255, -8.266, 14.859], [-7.621, -7.301, 14.81], [-13.732, -6.383, 14.647], [-9.307, -11.245, 14.763], [-6.732, -10.315, 14.006], [-12.941, -9.248, 14.681], [-13.773, -6.382, 16.869], [-11.14, -5.385, 17.047], [-8.487, -4.362, 16.869], [-5.835, -3.431, 16.888], [-12.933, -9.211, 16.875], [-10.268, -8.265, 16.904], [-7.582, -7.315, 16.89], [-12.024, -12.158, 16.903], [-9.349, -11.226, 16.877], [-6.72, -10.221, 17.05], [-12.018, -7.304, 16.895], [-9.38, -6.316, 16.821], [-6.702, -5.372, 16.903], [-12.892, -4.43, 16.817], [-11.141, -10.213, 16.912], [-8.47, -9.271, 16.848], [-5.828, -8.289, 16.832], [-10.266, -3.444, 16.841], [-7.58, -12.147, 16.901], [-13.825, -11.166, 16.834], [-12.027, -7.309, 19.032], [-9.367, -6.34, 19.032], [-6.707, -5.371, 19.032], [-12.914, -4.402, 19.032], [-11.14, -10.216, 19.032], [-8.48, -9.247, 19.032], [-5.82, -8.278, 19.032], [-10.254, -3.433, 19.032], [-7.593, -12.154, 19.032], [-13.8, -11.185, 19.032], [-11.14, -5.371, 19.032], [-8.48, -4.402, 19.032], [-5.82, -3.433, 19.032], [-12.027, -12.154, 19.032], [-10.254, -8.278, 19.032], [-7.594, -7.309, 19.032], [-13.8, -6.34, 19.032], [-9.367, -11.185, 19.032], [-6.707, -10.216, 19.032], [-12.914, -9.247, 19.032], [-13.8, -6.34, 21.145], [-11.14, -5.371, 21.145], [-8.48, -4.402, 21.145], [-5.82, -3.433, 21.145], [-12.914, -9.247, 21.145], [-10.254, -8.278, 21.145], [-7.593, -7.309, 21.145], [-12.027, -12.154, 21.145], [-9.367, -11.185, 21.145], [-6.707, -10.216, 21.145], [-12.027, -7.309, 21.145], [-9.367, -6.34, 21.145], [-6.707, -5.371, 21.145], [-12.914, -4.402, 21.145], [-11.14, -10.216, 21.145], [-8.48, -9.247, 21.145], [-5.82, -8.278, 21.145], [-10.254, -3.433, 21.145], [-7.593, -12.154, 21.145], [-13.8, -11.185, 21.145]]}, "structure_relaxed_by_DFT": {"cell_angstrom": [[-8.867, 0.0, 0.0], [0.0, -9.69, 0.0], [0.0, 0.0, 26.645]], "elements": ["N", "N", "N", "N", "Si", "Si", "Si", "Si", "O", "O", "O", "O", "Si", "Si", "Si", "Si", "N", "N", "N", "N", "N", "N", "N", "N", "Si", "Si", "Si", "Si", "O", "O", "O", "O", "Si", "Si", "Si", "Si", "N", "N", "N", "N", "N", "N", "N", "N", "Si", "Si", "Si", "Si", "O", "O", "O", "O", "Si", "Si", "Si", "Si", "N", "N", "N", "N", "Ti", "Ti", "Ti", "Ti", "Ti", "Ti", "Ti", "Ti", "Ti", "Ti", "N", "N", "N", "N", "N", "N", "N", "N", "N", "N", "Ti", "Ti", "Ti", "Ti", "Ti", "Ti", "Ti", "Ti", "Ti", "Ti", "N", "N", "N", "N", "N", "N", "N", "N", "N", "N", "Ti", "Ti", "Ti", "Ti", "Ti", "Ti", "Ti", "Ti", "Ti", "Ti", "N", "N", "N", "N", "N", "N", "N", "N", "N", "N", "Ti", "Ti", "Ti", "Ti", "Ti", "Ti", "Ti", "Ti", "Ti", "Ti", "N", "N", "N", "N", "N", "N", "N", "N", "N", "N"], "positions_angstrom": [[-6.323, -0.723, 5.5], [-6.323, -5.568, 5.5], [-2.544, -0.723, 5.5], [-2.544, -5.568, 5.5], [-5.902, -2.215, 5.893], [-5.902, -7.06, 5.893], [-2.966, -2.215, 5.892], [-2.966, -7.06, 5.892], [-4.434, -2.824, 5.568], [-4.434, -7.669, 5.568], [-0.0, -0.122, 6.425], [-0.0, -4.967, 6.425], [-7.265, -4.863, 6.689], [-7.265, -0.018, 6.689], [-1.602, -4.863, 6.689], [-1.602, -0.018, 6.689], [-6.849, -3.183, 6.904], [-6.849, -8.028, 6.904], [-2.018, -3.183, 6.904], [-2.018, -8.028, 6.904], [-1.917, -0.745, 8.267], [-1.917, -5.59, 8.267], [-6.95, -0.745, 8.267], [-6.95, -5.59, 8.267], [-1.562, -2.421, 8.415], [-1.562, -7.266, 8.415], [-7.304, -2.42, 8.415], [-7.304, -7.265, 8.415], [0.0, -2.687, 8.77], [0.0, -7.532, 8.77], [-4.43, -0.268, 9.27], [-4.444, -5.103, 9.198], [-2.861, -4.816, 9.494], [-2.83, -9.728, 9.544], [-6.029, -4.849, 9.512], [-6.026, -9.713, 9.534], [-2.528, -3.14, 9.662], [-2.473, -8.049, 9.62], [-6.33, -3.165, 9.629], [-6.419, -8.044, 9.664], [-6.451, -0.808, 11.024], [-6.523, -5.603, 10.987], [-2.375, -0.775, 11.052], [-2.427, -5.585, 10.965], [-6.056, -2.473, 11.193], [-6.019, -7.24, 11.147], [-2.792, -2.451, 11.265], [-2.865, -7.228, 11.061], [-4.442, -2.647, 11.62], [-4.434, -7.234, 11.261], [0.073, 0.156, 12.414], [-0.087, -5.479, 12.31], [-7.357, -4.925, 12.356], [-7.131, -9.665, 12.354], [-1.645, -4.921, 12.32], [-1.646, -9.619, 12.414], [-7.183, -3.165, 12.31], [-6.458, -8.128, 12.507], [-1.812, -3.24, 12.436], [-2.247, -7.982, 12.424], [-11.882, -7.45, 14.14], [-9.312, -6.311, 14.714], [-6.652, -5.381, 14.758], [-12.882, -4.435, 14.741], [-11.173, -10.231, 14.775], [-8.525, -9.295, 14.756], [-5.833, -8.156, 14.413], [-10.276, -3.263, 14.515], [-7.506, -12.299, 14.158], [-13.806, -11.181, 14.757], [-11.115, -5.427, 13.926], [-8.498, -4.347, 14.754], [-5.78, -3.444, 14.744], [-12.066, -12.108, 14.742], [-10.232, -8.264, 14.832], [-7.607, -7.283, 14.792], [-13.727, -6.374, 14.626], [-9.302, -11.225, 14.75], [-6.736, -10.345, 13.934], [-12.94, -9.242, 14.662], [-13.763, -6.379, 16.823], [-11.133, -5.363, 16.992], [-8.474, -4.337, 16.811], [-5.824, -3.431, 16.835], [-12.922, -9.185, 16.836], [-10.264, -8.271, 16.855], [-7.572, -7.285, 16.848], [-12.017, -12.134, 16.854], [-9.342, -11.222, 16.829], [-6.702, -10.202, 16.997], [-12.007, -7.29, 16.847], [-9.372, -6.304, 16.765], [-6.693, -5.362, 16.843], [-12.89, -4.411, 16.778], [-11.133, -10.209, 16.853], [-8.463, -9.252, 16.802], [-5.823, -8.271, 16.803], [-10.261, -3.427, 16.811], [-7.568, -12.133, 16.858], [-13.814, -11.154, 16.782], [-12.018, -7.295, 18.983], [-9.358, -6.326, 18.983], [-6.698, -5.357, 18.983], [-12.905, -4.388, 18.983], [-11.132, -10.202, 18.983], [-8.472, -9.233, 18.983], [-5.812, -8.264, 18.983], [-10.245, -3.419, 18.983], [-7.585, -12.14, 18.983], [-13.792, -11.171, 18.983], [-11.132, -5.357, 18.983], [-8.472, -4.388, 18.983], [-5.812, -3.419, 18.983], [-12.018, -12.14, 18.983], [-10.245, -8.264, 18.983], [-7.585, -7.295, 18.983], [-13.792, -6.326, 18.983], [-9.358, -11.171, 18.983], [-6.698, -10.202, 18.983], [-12.905, -9.233, 18.983], [-13.792, -6.326, 21.095], [-11.132, -5.357, 21.095], [-8.472, -4.388, 21.095], [-5.812, -3.419, 21.095], [-12.905, -9.233, 21.095], [-10.245, -8.264, 21.095], [-7.585, -7.295, 21.095], [-12.018, -12.14, 21.095], [-9.358, -11.171, 21.095], [-6.698, -10.202, 21.095], [-12.018, -7.295, 21.095], [-9.358, -6.326, 21.095], [-6.698, -5.357, 21.095], [-12.905, -4.388, 21.095], [-11.132, -10.202, 21.095], [-8.472, -9.233, 21.095], [-5.812, -8.264, 21.095], [-10.245, -3.419, 21.095], [-7.585, -12.14, 21.095], [-13.792, -11.171, 21.095]]}, "notes_on_the_results": {"warnings": ["The first layer has been pulled out of shape. For 2 of its 10 N, the nearest atom of the film's other layers is 3.07 Å away, against 2.11 Å as it was laid. Parting the film just behind that layer wasn't calculated."]}, "run_times": ["search of a film's placings with PET-MAD (140 atoms): 134 s on 16 vCPUs (AMD EPYC).", "r²SCAN+rVV10 relaxation of a slab, 5 runs (60 to 140 atoms): 58 to 832 s each on 16 vCPUs (Intel Xeon).", "r²SCAN+rVV10 levels of a slab (140 atoms): 92 s on 16 vCPUs (AMD EPYC)."]}